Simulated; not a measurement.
{"formula": "FeHPO4", "space_group": "Pnma", "property": "magnetic ground state among collinear orders", "method": {"name": "r²SCAN+U (U = 2.5 eV on Fe)", "program": "dft", "known_error": "On oxides and halides with a U in our tests, it told rightly whether a magnet has a net moment or is an antiferromagnet in 158 of 184, missed measured ordered moments by 0.3 μB on average, and gave an order to 10 of 11 that really have none. Its competing phases and elements may have used any of our builds. Put on one zero, their energies agreed within 0.13 meV per atom in nine of ten, but about one magnetic run in fifty ended in another state."}, "notes": ["The moments are spins alone, and a site's is that within a sphere whose radius is about 0.4 of its atom's shortest bond.", "A label such as O2 counts that element's sites, in the structure's order.", "In our tests on oxides, the gap in r²SCAN with a U missed measured ones by 0.5 eV on average, and was about as often too wide as too narrow."], "caution": "Some of these results are doubtful; see the notes after them.", "structure": {"cell": {"a": 9.463, "b": 6.039, "c": 5.101}, "sites": [["Fe", "4c", 0.2015, 0.25, 0.3092], ["H", "4a", 0, 0, 0], ["P", "4c", 0.4396, 0.25, 0.8158], ["O", "4c", 0.098, 0.25, 0.6376], ["O", "4c", 0.3541, 0.25, 0.0633], ["O", "8d", 0.0981, 0.5421, 0.1433]], "relaxed_in": "r²SCAN+U (U = 2.5 eV on Fe)", "starting_structure": "a calculated one from the Open Quantum Materials Database"}, "values": {"magnetic_order": "antiferromagnetic", "kind_of_order_is_decided_in_this_method": true, "net_moment_μB_per_formula_unit": 0.0, "site_moments_μB": {"Fe": [3.32, -3.32], "O2": [0.03, -0.03]}, "list_of_orders": [{"order": "the ground state's order (spins opposed in none of the Fe–Fe pairs at 4.06 Å, all at 4.77 Å and none at 5.10 Å)", "energy_meV_per_magnetic_atom": -2.9}, {"order": "spins opposed in half of the Fe–Fe pairs at 4.06 Å, all at 4.77 Å and none at 5.10 Å", "energy_meV_per_magnetic_atom": -2.5}, {"order": "spins opposed in half of the Fe–Fe pairs at 4.06 Å, half at 4.77 Å and all at 5.10 Å", "energy_meV_per_magnetic_atom": -2.4}, {"order": "spins opposed in half of the Fe–Fe pairs at 4.06 Å, half at 4.77 Å and none at 5.10 Å", "energy_meV_per_magnetic_atom": -2.3}, {"order": "spins opposed in all of the Fe–Fe pairs at 4.06 Å, none at 4.77 Å and none at 5.10 Å", "energy_meV_per_magnetic_atom": -2.1}, {"order": "parallel spins", "energy_meV_per_magnetic_atom": 0}]}, "ground_state": {"method": "r²SCAN+U", "program": "dft", "energy_above_hull_meV_per_atom": 57}, "notes_on_the_results": {"notes": ["By their coarse meshes of k-points, the list's energies can be several meV off.", "Spins are parallel out to 4.06 Å, and opposed in all of the Fe–Fe pairs at 4.77 Å and in none at 5.10 Å. The spins form alternating (120) layers, 1.4 Å apart.", "This is the lowest state found from 15 collinear starts. The list's distances and energies, per Fe, are from rougher runs with fewer k-points, on the structure relaxed from parallel spins. With the full k-points, and relaxed only where that promised a gain, this state lies 2.9 meV per Fe below parallel spins. Relaxing this order promised next to no gain, so its structure is the one to which the parallel start relaxed. The list leaves out further states, from −2.2 up.", "The electrons with a U may settle in several states, and this is the lowest that a search found in this cell."]}}